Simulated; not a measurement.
{"fragment": "TiNF3", "formula": "TiNF3", "face": "TiN(100)", "about": "Part of a network of reactions for the thermal atomic layer deposition of TiN on itself. The slab was cut from the crystal at rev-vdW-DF2's lattice (a = 4.230 Å), and is 6.4 Å thick, with its lowest 50% of atoms held and N and Ti outermost. In rev-vdW-DF2 it had the lowest surface energy of 6 endings with the film's own formula, of 6 low-index faces that aren't polar, each in its smallest cell. In rev-vdW-DF2's tests of this slab with Cl, CO and an adatom, a finer k-mesh than the energies' moved an energy of adsorption by up to 0.03 eV (1.4%), a wider cell (where the site was the same) by 0.010 eV (0.5%), and more held layers by 0.12 eV (6.2%), where the percentages are of those energies' mean size. Its low work function can bring the program's warning of density in the vacuum, but 7.5 Å more vacuum moved the energies of NH₃, NH₂ and Br by under 0.001 eV (0.1% of their binding). Vibrations are taken on a rigid slab, so by the reduced mass the stretch of a bond to one of its N, other than H's, can be a quarter or more too low.", "method": "Plane-wave PAW DFT. rev-vdW-DF2 made the structures and vibrations, from starts that learned potentials proposed, and r²SCAN+rVV10, optB88-vdW and RPBE are single points on those structures. optB88-vdW is close kin to rev-vdW-DF2, so their agreement shows little, and RPBE has no dispersion, so it binds large fragments too weakly. A star marks what is adsorbed. Each fragment is alone in its cell on a clean face, where a film that grows is crowded and rough. Energies are electronic, with no zero-point energy unless they say so. The slab is Ti48N48, with its lowest 48 atoms held, in a cell of 1.07 nm² by 22.5 Å, with a dipole correction. Its k-mesh is 2×2 shifted for structures and 3×3 for energies, which are extrapolated from a Gaussian smearing of 0.2 eV. Each energy had a search for lower electronic states. rev-vdW-DF2's also tested for a magnet, and the other methods have spin only where it found one. Free molecules and solids were relaxed in rev-vdW-DF2 too, in cells and meshes of their own, and each method has one cutoff for them and the slab. Atoms count as bonded within 1.22 times the sum of their covalent radii plus 0.1 Å, and hollows of different stacking aren't told apart. Wavenumbers are with the slab held still, so by the reduced mass the stretch of a bond to one of its atoms is too low, by up to about half where that atom is much the lighter.", "search": "The learned potential PET-MAD relaxed 112 starts, which were made by docking it at random sites. It then tried 96 changes to the lowest. Another learned potential relaxed 144 more starts. DFT relaxed 2 of the proposed structures.", "known_errors": ["Against 9 binding energies of H, O and small molecules on Ru, Rh and Ir, derived from measurements, the mean absolute error was 0.33 eV (29% of the mean size) in rev-vdW-DF2, 0.49 (43%) in r²SCAN+rVV10, 0.33 (29%) in optB88-vdW and 0.29 (25%) in RPBE. In rev-vdW-DF2, all of them were too strong. RPBE's error is mostly that of NH₃ and two alkanes, which it binds too weakly or not at all. In rev-vdW-DF2, 7 differences between them of over 0.2 eV (0.61 on average) were 25% off, and 100% had the right sign. So rev-vdW-DF2 missed our pass mark (0.2 eV and 25%, with differences under 50% off and 85% right in sign). Trends between faces are barely tested. No measured case had a halogen, a precursor or a large ligand, or was on Mo or a compound.", "In all 26 whole reactions that were checked against tabulated enthalpies (of metal halides, carbonyls and RuO₄), all four methods put the way from the gaseous precursor to the film too far uphill, by a mean 1.6 to 1.9 eV a molecule (47% to 57% of the mean size). Their spread doesn't show this error, and how it's shared among the steps is unknown.", "A random 75 early fragments were searched again, about three times as hard and from another seed. In rev-vdW-DF2 that found a state over 0.1 eV lower (3% of a mean formation energy) in 6 of them, by at most 0.8 eV. The larger ones among them had had about 50 to 65 starts on PET-MAD, where later ones have 112."], "formation_energy_eV": {"reaction": "Ti(solid) + 3 HF(g) + NH3(g) → TiNF3* + 3 H2(g)", "rev-vdW-DF2": -6.63, "r²SCAN+rVV10": -7.46, "optB88-vdW": -7.19, "RPBE": -5.27, "range": "2.19 eV, 33% of their mean size (0.83 eV without RPBE)", "signs": "agree"}, "in_rev-vdW-DF2": {"bonded": "Ti to 1 N and 4 Ti; F to 1 Ti (×3); N to 1 Ti", "bonds_to_the_slab_Å": {"Ti1–N(s)": [1.95], "Ti1–Ti(s)": [2.75, 2.99, 2.99, 3.07], "F2–Ti(s)": [2.01], "F3–Ti(s)": [2.08], "F4–Ti(s)": [2.08], "N5–Ti(s)": [1.83]}, "own_bonds_Å": {"Ti1–F2": 2.12, "Ti1–F3": 1.98, "Ti1–F4": 1.98, "Ti1–N5": 1.77}, "bader_charge_e": -1.39, "bader_charges_e": {"Ti1": 1.99, "F2": -0.75, "F3": -0.73, "F4": -0.73, "N5": -1.16}, "work_function_eV": {"clean": 3.17, "with_it": 4.16}, "d_band_centre_of_the_bonded_atoms_when_clean_eV": 0.79, "largest_move_of_a_slab_atom_Å": 0.38, "wavenumbers_cm-1": "142 162 166 220 239 273 276 312 312 327 376 429 475 642 776", "poses_and_their_eV_above_it_on_the_structures_mesh": [["Ti to 1 N and 4 Ti; F to 1 Ti (×3); N to 1 Ti", 0.0], ["Ti to 1 N and 3 Ti; F to 1 Ti (×2); N to 1 Ti", 0.37]], "structure_Å": "Ti1 0.00 0.00 1.97; F2 2.07 0.42 1.98; F3 0.60 -1.89 2.02; F4 -0.17 1.97 2.02; N5 -1.74 -0.35 2.01; Ti(s) -0.32 2.19 -0.04; Ti(s) 2.29 0.46 -0.01; Ti(s) -2.07 -0.41 0.21; Ti(s) 0.54 -2.14 -0.04; N(s) 0.09 0.02 0.02"}, "run_times": ["a search for a fragment's poses with the learned potential PET-MAD (101 atoms): 580 s on 16 vCPUs (AMD EPYC).", "relaxations with a learned potential, and not DFT (101 atoms): 18 s on one shared H100.", "rev-vdW-DF2 relaxation of a slab, 3 runs (96 to 101 atoms): 72 to 134 s each on 16 vCPUs (AMD EPYC, Intel Xeon).", "rev-vdW-DF2 single point on a slab, with a search for lower electronic states, 3 runs (96 to 101 atoms): 50 to 967 s each on 16 vCPUs (AMD EPYC, Intel Xeon).", "r²SCAN+rVV10 single point on a slab, with a search for lower electronic states, 2 runs (96 to 101 atoms): 131 to 182 s each on 16 vCPUs (AMD EPYC).", "optB88-vdW single point on a slab, with a search for lower electronic states, 2 runs (96 to 101 atoms): 66 to 105 s each on 16 vCPUs (AMD EPYC, Intel Xeon).", "RPBE single point on a slab, with a search for lower electronic states, 2 runs (96 to 101 atoms): 47 to 49 s each on 16 vCPUs (AMD EPYC, Intel Xeon).", "rev-vdW-DF2 force constants of an adsorbate by finite differences in the DFT code (101 atoms): 279 s on 16 vCPUs (AMD EPYC)."]}